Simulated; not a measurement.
{"material": "amorphous Nb₀.₇Mg₀.₃O₂.₀₅ on monolayer MoS₂", "family": "amorphous insulators on monolayer channels", "design": {"channel": "MoS2", "host": "Nb", "guest": "Mg", "share": 0.3, "nitrogen": 0}, "what": "one periodic stack of amorphous Nb₀.₇Mg₀.₃O₂.₀₅ and monolayer MoS₂, with two interfaces", "formula": "Mg11Mo12Nb26H8O80S24", "method": "A stack is periodic, with one perfect trigonal prismatic sheet of 12 formula units between the two faces of a film of the insulator. The film was melted and quenched alone by the learned potential PET-MAD, with every mass set to 25 u, and four hydrogens on each face, which extra anions balance (two H₂O in an oxide). Restraints kept it within 21 Å, the anions apart, and each hydrogen on an anion near its face. That potential, with D3's dispersion, laid the sheet on the film and set the stack's height. Then r²SCAN+rVV10 relaxed its atoms for up to about eight steps at Γ, and r²SCAN at one other k-point lined up the sheet and the film's middle by the potentials at their atoms. The insulator's edges are medians over 6 cells of the glass alone, which PET-MAD quenched and r²SCAN relaxed. They are from PBE0 with 1/ε∞ of exact exchange, in one snapshot of PET-MAD's zero-point and 300 K vibrations. The sheet is cut from the 2H crystal, as r²SCAN+rVV10 relaxes that. Its edges are the free sheet's in HSE06, each moved as spin–orbit coupling moves r²SCAN's. The code is our DFT code, but for the crystal, the spin–orbit shifts and the glass's ε∞, which are VASP's.", "check_against_measurements": {"summary": "This method failed its check, against 20 barriers for holes by photoemission on MoS₂ and WS₂ of one or more layers. A change of insulator was 1.31 eV off (root mean square), where 0.5 was allowed and predicting no change gives 1.28. The values were 1.0 eV off, and the worst, one each of TiO₂ and ZnO, 2.5 eV. Three changes of channel on silica were 0.95 eV off, against 0.57. Six conduction edges by internal photoemission were from 0.4 eV too low to 1.4 eV too high. These figures are from before hydrogen was tethered to the anions in the melt. The channel's gap, which the barrier for electrons subtracts, is unchecked, as are the density, the permittivity and the bonds.", "properties": {}}, "caveats": ["The barriers rest on the dipoles of the film's faces, which the potential and the assumed amount of hydrogen set, and the standard errors leave that out. The potential feels no long-range field, and nothing keeps a film unpolarised. So a stack's barriers are for the film's middle, between faces whose own can differ by 2 eV. An insulator that is grown on a sheet may meet it quite differently, and its screening of the sheet's gap isn't included.", "A stack has a gap if r²SCAN gives it over 0.3 eV at its one k-point. The others are averaged in, and the mean is unsound if they are the majority.", "By our own rule, a cell is partly crystallised if its cations' strongest Bragg peak is over half a perfect crystal's. Glassy ones have 0.15 to 0.4 of it, and some lie between.", "The hybrid's gaps of these glasses can miss those of real films by about 2 eV either way. Silica's is 9.9 eV against a measured 8.9 (Afanas'ev and Stesmans, 2000).", "The quick quench leaves defects in some films, such as molecules of water, or silicon with under four anions."], "this_stack": {"electron_barrier_ev": 1.718, "hole_barrier_ev": 1.739, "r2scan_gap_at_one_k_point_ev": 2.134}, "mean_of_all_stacks": {"electron_barrier_ev": 1.201, "hole_barrier_ev": 2.256, "percent_with_a_gap": 100.0}, "partly_crystallised": false, "strongest_bragg_peak_of_the_cations": 0.234, "closest_pair_across_without_hydrogen": {"atoms": "S–O", "angstrom": 3.01}, "hydrogens_on_no_anion": 0, "oxygens_with_two_or_more_hydrogens": 1, "quench_ps": 15.0, "structure_from_learned_potential": {"lattice_angstrom": [[11.0, 0.0, 0.0], [-5.5, 9.526, 0.0], [0.0, 0.0, 26.612]], "sites_fractional": [["Mo", 0.1625, 0.6602, 0.0544], ["S", 0.8296, 0.3275, 0.9957], ["S", 0.829, 0.3263, 0.1125], ["Mo", 0.3294, 0.9937, 0.0541], ["S", 0.9954, 0.6614, 0.9965], ["S", 0.9959, 0.6606, 0.1131], ["Mo", 0.1638, 0.1602, 0.0538], ["S", 0.8298, 0.8265, 0.9958], ["S", 0.8289, 0.8277, 0.1126], ["Mo", 0.3299, 0.4928, 0.0544], ["S", 0.9962, 0.16, 0.9956], ["S", 0.9954, 0.1588, 0.1115], ["Mo", 0.4964, 0.8274, 0.0539], ["S", 0.1642, 0.4934, 0.9965], ["S", 0.1628, 0.4934, 0.1126], ["Mo", 0.496, 0.3268, 0.054], ["S", 0.1625, 0.9926, 0.9958], ["S", 0.1636, 0.9944, 0.1126], ["Mo", 0.6635, 0.6604, 0.0541], ["S", 0.3303, 0.3274, 0.9956], ["S", 0.3297, 0.3266, 0.1125], ["Mo", 0.8282, 0.9924, 0.0537], ["S", 0.4964, 0.66, 0.9959], ["S", 0.4965, 0.6605, 0.1121], ["Mo", 0.6626, 0.1602, 0.0538], ["S", 0.3287, 0.8267, 0.9957], ["S", 0.3298, 0.8277, 0.1125], ["Mo", 0.8291, 0.4936, 0.0544], ["S", 0.4958, 0.1602, 0.9956], ["S", 0.4963, 0.1606, 0.1122], ["Mo", 0.9957, 0.8274, 0.0547], ["S", 0.663, 0.4936, 0.9958], ["S", 0.6622, 0.4934, 0.1126], ["Mo", 0.996, 0.3267, 0.054], ["S", 0.6626, 0.9938, 0.9952], ["S", 0.6629, 0.9946, 0.112], ["O", 0.9553, 0.7271, 0.6439], ["O", 0.8342, 0.3882, 0.4877], ["O", 0.3757, 0.5752, 0.3787], ["O", 0.4617, 0.708, 0.4634], ["O", 0.5458, 0.2377, 0.4276], ["Mg", 0.7266, 0.1006, 0.3933], ["Nb", 0.2257, 0.5686, 0.3478], ["O", 0.3132, 0.8375, 0.4419], ["O", 0.8515, 0.6551, 0.7521], ["O", 0.4017, 0.4324, 0.4766], ["O", 0.5369, 0.4737, 0.3809], ["O", 0.3848, 0.3665, 0.6749], ["O", 0.7067, 0.0094, 0.6265], ["Mg", 0.8156, 0.9736, 0.758], ["O", 0.4408, 0.1677, 0.5314], ["O", 0.2032, 0.7082, 0.579], ["O", 0.4832, 0.7109, 0.5979], ["Nb", 0.1244, 0.1735, 0.4444], ["Nb", 0.0772, 0.019, 0.5521], ["Mg", 0.0028, 0.4306, 0.4491], ["O", 0.6401, 0.9304, 0.7242], ["O", 0.5716, 0.8161, 0.2197], ["O", 0.9814, 0.0156, 0.4887], ["O", 0.6852, 0.8134, 0.3076], ["O", 0.0573, 0.5682, 0.8997], ["Nb", 0.1634, 0.3074, 0.6324], ["O", 0.7113, 0.2111, 0.6847], ["O", 0.0836, 0.379, 0.8462], ["Nb", 0.1932, 0.7681, 0.5009], ["O", 0.1313, 0.5877, 0.495], ["O", 0.8012, 0.0707, 0.3249], ["Nb", 0.6687, 0.9589, 0.2673], ["O", 0.6154, 0.4127, 0.5019], ["Mg", 0.4045, 0.3433, 0.7472], ["O", 0.1544, 0.7258, 0.8107], ["O", 0.1555, 0.1339, 0.6096], ["Mg", 0.8152, 0.2387, 0.6156], ["O", 0.6478, 0.0972, 0.4638], ["Mg", 0.8051, 0.5687, 0.4756], ["O", 0.7934, 0.4182, 0.628], ["O", 0.2356, 0.2805, 0.7845], ["Nb", 0.6909, 0.8637, 0.5868], ["O", 0.5585, 0.4058, 0.5953], ["O", 0.0644, 0.1113, 0.2941], ["O", 0.9731, 0.5969, 0.3216], ["O", 0.7, 0.8067, 0.7958], ["O", 0.5271, 0.5252, 0.7801], ["O", 0.3053, 0.7451, 0.314], ["O", 0.6573, 0.5288, 0.6702], ["Nb", 0.6546, 0.2511, 0.5005], ["O", 0.1804, 0.8806, 0.3533], ["O", 0.9214, 0.1508, 0.787], ["Nb", 0.6082, 0.3257, 0.6681], ["O", 0.2282, 0.7024, 0.6916], ["O", 0.222, 0.1868, 0.5116], ["O", 0.6402, 0.3403, 0.3282], ["Nb", 0.8289, 0.419, 0.346], ["O", 0.4294, 0.9777, 0.7395], ["Mg", 0.4597, 0.0434, 0.5807], ["O", 0.8705, 0.6277, 0.5442], ["O", 0.9168, 0.9282, 0.7106], ["O", 0.5258, 0.6651, 0.6906], ["Nb", 0.5701, 0.0204, 0.6884], ["Nb", 0.313, 0.7023, 0.6267], ["Nb", 0.5422, 0.6948, 0.7617], ["O", 0.0102, 0.2885, 0.6011], ["O", 0.2718, 0.5145, 0.6435], ["O", 0.8976, 0.7921, 0.3654], ["Nb", 0.0063, 0.7219, 0.3809], ["Nb", 0.2705, 0.7963, 0.7524], ["Nb", 0.8033, 0.5914, 0.6068], ["O", 0.1478, 0.902, 0.5436], ["O", 0.0414, 0.7548, 0.4536], ["O", 0.3412, 0.4044, 0.5801], ["Mg", 0.1619, 0.0588, 0.3451], ["O", 0.8595, 0.3036, 0.388], ["Nb", 0.3826, 0.9419, 0.3337], ["Nb", 0.4332, 0.3332, 0.5347], ["O", 0.3906, 0.7236, 0.7791], ["O", 0.1515, 0.8775, 0.7351], ["O", 0.8375, 0.5343, 0.4032], ["Nb", 0.5095, 0.5781, 0.435], ["O", 0.0707, 0.3023, 0.2198], ["O", 0.68, 0.6766, 0.5984], ["O", 0.1181, 0.3896, 0.3169], ["O", 0.888, 0.9228, 0.5783], ["O", 0.574, 0.322, 0.7372], ["O", 0.8505, 0.4706, 0.8221], ["O", 0.8594, 0.3244, 0.2832], ["O", 0.0123, 0.0557, 0.3931], ["Nb", 0.5037, 0.8954, 0.4624], ["O", 0.087, 0.4777, 0.7659], ["O", 0.2822, 0.2142, 0.3981], ["Nb", 0.0337, 0.5321, 0.8284], ["O", 0.6982, 0.9198, 0.4185], ["Mg", 0.6968, 0.4875, 0.7844], ["O", 0.5228, 0.0006, 0.2806], ["O", 0.509, 0.9745, 0.3829], ["Nb", 0.4897, 0.5321, 0.6354], ["O", 0.583, 0.3376, 0.845], ["O", 0.8177, 0.0879, 0.2306], ["Mg", 0.8225, 0.9197, 0.3628], ["Nb", 0.0861, 0.3007, 0.77], ["Mg", 0.7872, 0.8765, 0.4724], ["O", 0.0857, 0.311, 0.4467], ["O", 0.0896, 0.2685, 0.6973], ["O", 0.6702, 0.1851, 0.5626], ["O", 0.4367, 0.9051, 0.6365], ["O", 0.664, 0.8976, 0.522], ["O", 0.4749, 0.1526, 0.6444], ["Nb", 0.4798, 0.2828, 0.3749], ["Nb", 0.984, 0.2162, 0.2814], ["O", 0.4149, 0.8977, 0.5244], ["O", 0.6958, 0.6721, 0.4577], ["Nb", 0.9666, 0.7961, 0.7116], ["O", 0.1142, 0.5757, 0.3958], ["O", 0.3758, 0.1158, 0.3281], ["H", 0.6429, 0.7188, 0.2956], ["H", 0.5482, 0.7576, 0.1903], ["H", 0.033, 0.2556, 0.1881], ["H", 0.8044, 0.3116, 0.2535], ["H", 0.6681, 0.3493, 0.8605], ["H", 0.0586, 0.3277, 0.8772], ["H", 0.5403, 0.2454, 0.8301], ["H", 0.1439, 0.5941, 0.9168]]}, "structure_after_r2scan": {"lattice_angstrom": [[11.0, 0.0, 0.0], [-5.5, 9.526, 0.0], [0.0, 0.0, 26.612]], "sites_fractional": [["Mo", 0.1575, 0.6545, 0.0551], ["S", 0.8247, 0.3217, 0.9962], ["S", 0.8245, 0.3204, 0.1138], ["Mo", 0.3243, 0.9872, 0.055], ["S", 0.9904, 0.6552, 0.9969], ["S", 0.9912, 0.6544, 0.1142], ["Mo", 0.1584, 0.1542, 0.0548], ["S", 0.8245, 0.8201, 0.9962], ["S", 0.8237, 0.8212, 0.1139], ["Mo", 0.3244, 0.4867, 0.0552], ["S", 0.9911, 0.1541, 0.996], ["S", 0.9901, 0.1527, 0.1125], ["Mo", 0.4908, 0.821, 0.0548], ["S", 0.1587, 0.4876, 0.9968], ["S", 0.1576, 0.4875, 0.1136], ["Mo", 0.4911, 0.3208, 0.0551], ["S", 0.1575, 0.9869, 0.9964], ["S", 0.1583, 0.9881, 0.1138], ["Mo", 0.6582, 0.654, 0.055], ["S", 0.3249, 0.3209, 0.9962], ["S", 0.3242, 0.3202, 0.1139], ["Mo", 0.8232, 0.9866, 0.0545], ["S", 0.4912, 0.6537, 0.9964], ["S", 0.4911, 0.6538, 0.1133], ["Mo", 0.658, 0.1543, 0.0548], ["S", 0.3238, 0.8206, 0.9962], ["S", 0.3246, 0.8209, 0.1138], ["Mo", 0.8246, 0.4877, 0.0553], ["S", 0.4908, 0.1542, 0.9964], ["S", 0.4914, 0.154, 0.1137], ["Mo", 0.9908, 0.8211, 0.0555], ["S", 0.658, 0.4873, 0.9964], ["S", 0.6578, 0.4874, 0.1138], ["Mo", 0.9908, 0.3209, 0.0548], ["S", 0.657, 0.9873, 0.9958], ["S", 0.6576, 0.9879, 0.1132], ["O", 0.9571, 0.7307, 0.644], ["O", 0.8351, 0.3888, 0.4862], ["O", 0.3752, 0.5776, 0.379], ["O", 0.4651, 0.7103, 0.463], ["O", 0.548, 0.2413, 0.4275], ["Mg", 0.7262, 0.1016, 0.3927], ["Nb", 0.2268, 0.5713, 0.3472], ["O", 0.3116, 0.8357, 0.4413], ["O", 0.8535, 0.6634, 0.7523], ["O", 0.4054, 0.4338, 0.4761], ["O", 0.5365, 0.4757, 0.3795], ["O", 0.3889, 0.3668, 0.6739], ["O", 0.7049, 0.0078, 0.6261], ["Mg", 0.8183, 0.9774, 0.758], ["O", 0.4421, 0.167, 0.5307], ["O", 0.1997, 0.7048, 0.5786], ["O", 0.4846, 0.7129, 0.5967], ["Nb", 0.1272, 0.1757, 0.4444], ["Nb", 0.0778, 0.0192, 0.5522], ["Mg", 0.0039, 0.4301, 0.448], ["O", 0.6414, 0.9294, 0.7237], ["O", 0.5728, 0.8232, 0.2177], ["O", 0.983, 0.0182, 0.4892], ["O", 0.6876, 0.8182, 0.3057], ["O", 0.039, 0.5523, 0.8982], ["Nb", 0.1678, 0.308, 0.6327], ["O", 0.7135, 0.2108, 0.6844], ["O", 0.0959, 0.3834, 0.8458], ["Nb", 0.1915, 0.7662, 0.5009], ["O", 0.1326, 0.5871, 0.494], ["O", 0.8027, 0.0743, 0.3235], ["Nb", 0.6715, 0.9649, 0.2658], ["O", 0.6174, 0.4136, 0.5023], ["Mg", 0.4084, 0.345, 0.7458], ["O", 0.1542, 0.7212, 0.8105], ["O", 0.1625, 0.1366, 0.6088], ["Mg", 0.8178, 0.2404, 0.6152], ["O", 0.6458, 0.0962, 0.4632], ["Mg", 0.8072, 0.5697, 0.4751], ["O", 0.7963, 0.419, 0.6279], ["O", 0.2442, 0.2801, 0.7863], ["Nb", 0.6913, 0.8623, 0.5859], ["O", 0.5594, 0.4024, 0.5953], ["O", 0.0632, 0.1106, 0.2944], ["O", 0.9733, 0.6008, 0.3206], ["O", 0.7026, 0.8098, 0.7959], ["O", 0.5272, 0.5286, 0.7778], ["O", 0.3069, 0.7472, 0.3134], ["O", 0.6619, 0.5306, 0.669], ["Nb", 0.6561, 0.2524, 0.5002], ["O", 0.1828, 0.883, 0.3531], ["O", 0.9294, 0.1519, 0.7887], ["Nb", 0.611, 0.3263, 0.6672], ["O", 0.2299, 0.7031, 0.6906], ["O", 0.2243, 0.1873, 0.5113], ["O", 0.6436, 0.3411, 0.3281], ["Nb", 0.8321, 0.421, 0.3457], ["O", 0.4298, 0.9737, 0.7374], ["Mg", 0.46, 0.0426, 0.5801], ["O", 0.874, 0.6258, 0.544], ["O", 0.9203, 0.9344, 0.71], ["O", 0.5323, 0.6682, 0.6885], ["Nb", 0.5727, 0.0198, 0.6866], ["Nb", 0.3126, 0.7012, 0.6255], ["Nb", 0.5473, 0.7003, 0.7601], ["O", 0.0127, 0.2864, 0.602], ["O", 0.2755, 0.5151, 0.6434], ["O", 0.8989, 0.795, 0.3649], ["Nb", 0.0068, 0.7237, 0.3802], ["Nb", 0.2715, 0.7947, 0.7518], ["Nb", 0.8069, 0.593, 0.6066], ["O", 0.1483, 0.9025, 0.5431], ["O", 0.0401, 0.7528, 0.4531], ["O", 0.344, 0.4069, 0.5792], ["Mg", 0.1633, 0.0609, 0.3453], ["O", 0.8615, 0.3036, 0.3872], ["Nb", 0.3838, 0.9453, 0.3318], ["Nb", 0.4336, 0.3323, 0.5344], ["O", 0.3932, 0.724, 0.7778], ["O", 0.1531, 0.8774, 0.7357], ["O", 0.8382, 0.5353, 0.4025], ["Nb", 0.5118, 0.5799, 0.4344], ["O", 0.0736, 0.3006, 0.2191], ["O", 0.6789, 0.673, 0.5953], ["O", 0.121, 0.3909, 0.3165], ["O", 0.8894, 0.9214, 0.5788], ["O", 0.5789, 0.327, 0.7362], ["O", 0.8501, 0.4589, 0.815], ["O", 0.8647, 0.3292, 0.2824], ["O", 0.0128, 0.0582, 0.3932], ["Nb", 0.5013, 0.8953, 0.4618], ["O", 0.0947, 0.4769, 0.7645], ["O", 0.285, 0.2141, 0.3984], ["Nb", 0.0325, 0.5265, 0.826], ["O", 0.6998, 0.9211, 0.4168], ["Mg", 0.7003, 0.4933, 0.7837], ["O", 0.5248, 0.0052, 0.2791], ["O", 0.5072, 0.9764, 0.3818], ["Nb", 0.4931, 0.5334, 0.6344], ["O", 0.6062, 0.3998, 0.8529], ["O", 0.8209, 0.0919, 0.2292], ["Mg", 0.8247, 0.9228, 0.3613], ["Nb", 0.0946, 0.3004, 0.771], ["Mg", 0.7889, 0.8796, 0.471], ["O", 0.0901, 0.3142, 0.4465], ["O", 0.099, 0.2692, 0.6984], ["O", 0.6718, 0.1852, 0.5622], ["O", 0.4366, 0.9036, 0.6354], ["O", 0.6677, 0.9005, 0.5216], ["O", 0.4779, 0.1508, 0.6446], ["Nb", 0.4816, 0.2849, 0.3744], ["Nb", 0.9867, 0.2191, 0.2815], ["O", 0.4126, 0.8958, 0.524], ["O", 0.6975, 0.6733, 0.4574], ["Nb", 0.9698, 0.8018, 0.7113], ["O", 0.1112, 0.5749, 0.3944], ["O", 0.3771, 0.1196, 0.3269], ["H", 0.6425, 0.7219, 0.2951], ["H", 0.5506, 0.7412, 0.1982], ["H", 0.0304, 0.2494, 0.1886], ["H", 0.8153, 0.3214, 0.2517], ["H", 0.6583, 0.3547, 0.8634], ["H", 0.0625, 0.328, 0.8759], ["H", 0.5081, 0.3367, 0.8596], ["H", 0.116, 0.559, 0.9176]]}, "definitions": "The barrier for holes is the channel's valence edge less the insulator's, and that for electrons is the insulator's conduction edge less the channel's. By our own rule, the glass's valence edge passes over one filled level for every 20 anions, which in oxides usually puts it 0.2 to 0.7 eV under the highest, and with nitrogen can put it further. Its conduction edge passes over up to as many empty levels that are spread over fewer than ten atoms.", "run_times": ["r²SCAN and HSE06 on the channel in our DFT code, 2 runs (3 to 12 atoms): 8 to 30 s each on 16 vCPUs (AMD EPYC, Intel Xeon).", "melt, quench and vibrations of the glass with PET-MAD, 6 runs (104 atoms): 2,151 to 2,569 s each on 4 vCPUs (AMD EPYC).", "r²SCAN relaxation of the glass in our DFT code, 6 runs (104 atoms): 253 to 961 s each on 16 vCPUs (AMD EPYC, Intel Xeon).", "levels of the glass in our DFT code, once with HSE06 and twice with dielectric-dependent PBE0, 6 runs (104 atoms): 271 to 392 s each on 16 vCPUs (AMD EPYC).", "melt and quench of the film with PET-MAD, 16 runs (125 atoms): 2,096 to 6,480 s each on 4 vCPUs (AMD EPYC).", "relaxation of the sheet on the film with PET-MAD and D3, 16 runs (161 atoms): 483 to 1,402 s each on 4 vCPUs (AMD EPYC).", "r²SCAN+rVV10 relaxation of the stack in our DFT code, 16 runs (161 atoms): 61 to 208 s each on 16 vCPUs (AMD EPYC, Intel Xeon)."]}